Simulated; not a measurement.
{"series": "HF splitting across Sn–O in amorphous films", "what_changes": "the film", "about": "These values are gathered from the members' own records, and the series may have further members that aren't given here. A pair of members is compared in the methods that have both. The methods disagree on it if two put it in opposite orders, each by more than any stated margin, and it's otherwise too close to tell if one is within that margin. Signs are counted likewise. A percentage is null where the mean size is within the margin. Agreement between methods doesn't show that they're right.", "quantities": [{"quantity": "the lowest energy of reaction, in eV", "methods_and_checks": ["Plane-wave PAW DFT in VASP 6.6.1, at Γ, in periodic amorphous cells with no surface, which a learned potential quenched or annealed and DFT relaxed. The learned potential PET-MAD searched the bonds, and r²SCAN+rVV10 repeated a few. The other methods are single points at its structures. A molecule H–Y splits across a bond M–X, to give M–Y and X–H. It reacts, with no second one to help it, and energies have no zero-point term. A top is a path's highest saddle, and its barrier counts from the lowest minimum found before it, inside the film. A lowest value is among the few bonds that DFT repeated, and a typical one is a mean over about three near the potential's median. Energies over the free gas include the strain of making room in a cell of fixed volume, which a surface would spare, and which can outweigh the bonds' own energies in a dense film or for a large molecule. At a metal, Y usually ends among several cations, of which M is only one and needn't be the nearest, so a film's different bonds can give much the same products. In a silicate X may have no second Si, so that the reaction there cuts no bridge between two Si. These reactions missed our thin check against measurements: the lowest energies of reaction were about 1.1 eV (530%) too low, the measured ones lay between our lowest and typical ones, and one of three orders was wrong. In small molecules all four functionals put such tops about 0.2 eV (15%) under CCSD(T)'s, so their agreement doesn't bound the error. A typical value is also unsure by about 0.2 eV (11 to 27%), from the choice of bonds. In films with a metal, a harder search moved values by up to 0.4 eV (about half their size), and a large molecule's typical ones by far more."], "members": [{"member": "amorphous SnO₂", "note": "M and X stay bonded.", "r²SCAN+rVV10": -1.84, "r²SCAN": -1.65, "rev-vdW-DF2": -1.29, "PBE0-D3(BJ)": -1.78}, {"member": "amorphous ZnSnO₃", "note": "M and X stay bonded.", "r²SCAN+rVV10": -1.05, "r²SCAN": -0.83, "rev-vdW-DF2": -0.7, "PBE0-D3(BJ)": -0.89}], "agreement": {"margin": 0.1, "all methods": {"on_each_member's_sign": {"agree": 2, "disagree": 0}, "on_each_pair's_order": {"agree": 1, "disagree": 0}}, "r²SCAN against r²SCAN+rVV10": {"on_each_member's_sign": {"agree": 2, "disagree": 0}, "on_each_pair's_order": {"agree": 1, "disagree": 0}, "mean_difference": 0.205, "mean_absolute_difference_as_percent_of_the_mean_size": 14.2, "mean_absolute_difference_in_changes_between_members_as_percent_of_their_mean_size": 3.8}, "rev-vdW-DF2 against r²SCAN+rVV10": {"on_each_member's_sign": {"agree": 2, "disagree": 0}, "on_each_pair's_order": {"agree": 1, "disagree": 0}, "mean_difference": 0.45, "mean_absolute_difference_as_percent_of_the_mean_size": 31.1, "mean_absolute_difference_in_changes_between_members_as_percent_of_their_mean_size": 25.3}, "PBE0-D3(BJ) against r²SCAN+rVV10": {"on_each_member's_sign": {"agree": 2, "disagree": 0}, "on_each_pair's_order": {"agree": 1, "disagree": 0}, "mean_difference": 0.11, "mean_absolute_difference_as_percent_of_the_mean_size": 7.6, "mean_absolute_difference_in_changes_between_members_as_percent_of_their_mean_size": 12.7}}}, {"quantity": "a typical energy of reaction, in eV", "methods_and_checks": ["Plane-wave PAW DFT in VASP 6.6.1, at Γ, in periodic amorphous cells with no surface, which a learned potential quenched or annealed and DFT relaxed. The learned potential PET-MAD searched the bonds, and r²SCAN+rVV10 repeated a few. The other methods are single points at its structures. A molecule H–Y splits across a bond M–X, to give M–Y and X–H. It reacts, with no second one to help it, and energies have no zero-point term. A top is a path's highest saddle, and its barrier counts from the lowest minimum found before it, inside the film. A lowest value is among the few bonds that DFT repeated, and a typical one is a mean over about three near the potential's median. Energies over the free gas include the strain of making room in a cell of fixed volume, which a surface would spare, and which can outweigh the bonds' own energies in a dense film or for a large molecule. At a metal, Y usually ends among several cations, of which M is only one and needn't be the nearest, so a film's different bonds can give much the same products. In a silicate X may have no second Si, so that the reaction there cuts no bridge between two Si. These reactions missed our thin check against measurements: the lowest energies of reaction were about 1.1 eV (530%) too low, the measured ones lay between our lowest and typical ones, and one of three orders was wrong. In small molecules all four functionals put such tops about 0.2 eV (15%) under CCSD(T)'s, so their agreement doesn't bound the error. A typical value is also unsure by about 0.2 eV (11 to 27%), from the choice of bonds. In films with a metal, a harder search moved values by up to 0.4 eV (about half their size), and a large molecule's typical ones by far more."], "members": [{"member": "amorphous SnO₂", "note": "It's over 3 bonds. The potential found a path of this reaction's own at only 9 of 24 random bonds. M and X stay bonded at 2 of them.", "r²SCAN+rVV10": 0.21, "r²SCAN": 0.42, "rev-vdW-DF2": 0.72, "PBE0-D3(BJ)": 0.25}, {"member": "amorphous ZnSnO₃", "note": "It's over 3 bonds. The potential found a path of this reaction's own at only 6 of 16 random bonds. M and X stay bonded at 3 of them. A doubt at one of them: With the gas taken from the path's start, the film relaxes to a form 0.84 eV over its first, so energies over the bare film may be too high by as much. A doubt at one of them: With the gas taken from the path's start, the film relaxes to a form 0.62 eV over its first, so energies over the bare film may be too high by as much. A doubt at one of them: With the gas taken from the path's start, the film relaxes to a form 1.37 eV over its first, so energies over the bare film may be too high by as much.", "r²SCAN+rVV10": -0.44, "r²SCAN": -0.21, "rev-vdW-DF2": -0.12, "PBE0-D3(BJ)": -0.11}], "agreement": {"margin": 0.1, "all methods": {"on_each_member's_sign": {"agree": 2, "disagree": 0}, "on_each_pair's_order": {"agree": 1, "disagree": 0}}, "r²SCAN against r²SCAN+rVV10": {"on_each_member's_sign": {"agree": 2, "disagree": 0}, "on_each_pair's_order": {"agree": 1, "disagree": 0}, "mean_difference": 0.22, "mean_absolute_difference_as_percent_of_the_mean_size": 67.7, "mean_absolute_difference_in_changes_between_members_as_percent_of_their_mean_size": 3.1}, "rev-vdW-DF2 against r²SCAN+rVV10": {"on_each_member's_sign": {"agree": 2, "disagree": 0}, "on_each_pair's_order": {"agree": 1, "disagree": 0}, "mean_difference": 0.415, "mean_absolute_difference_as_percent_of_the_mean_size": 127.7, "mean_absolute_difference_in_changes_between_members_as_percent_of_their_mean_size": 29.2}, "PBE0-D3(BJ) against r²SCAN+rVV10": {"on_each_member's_sign": {"agree": 2, "disagree": 0}, "on_each_pair's_order": {"agree": 1, "disagree": 0}, "mean_difference": 0.185, "mean_absolute_difference_as_percent_of_the_mean_size": 56.9, "mean_absolute_difference_in_changes_between_members_as_percent_of_their_mean_size": 44.6}}}]}